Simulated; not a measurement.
{"material": "amorphous SiO₂/largely crystalline HfO₂ with an oxide layer of 75% Sn and 25% Sr", "family": "dipole layers between amorphous silica and largely crystalline hafnia", "design": {"dopant": "Sr", "codopant": "Sn", "share": 75}, "added_cations_1e14_per_cm2": {"Sn": 5.44, "Sr": 1.81}, "method": "Learned potentials made this structure. NEP89 quenched the two films, and PET-MAD relaxed them, and then, with every mass set to 25 u, melted the middle of the stack at 5000 K, held it at 3200 K for 4.5 ps, cooled it to 1400 K in 9 ps and then to 100 K, and relaxed it. r²SCAN at 500 eV (PAW, Γ point, dipole correction) then relaxed it for up to 12 steps, towards 0.12 eV/Å. Atoms tagged 0 stayed where the potentials put them, and those tagged 2 moved as one body. The undoped stacks' and crystalline oxides' values were calculated beforehand in the DFT code, with the same PAW files. A threshold shift is the vacuum step of a blank, which is the same stack with a layer of HfO₂, less this stack's.", "check_against_measurements": "This method missed its check: for six elements, differences between mean shifts were 0.32 V off, where 0.25 was allowed and predicting no change gives 0.44. That supports a large change's direction, and not its size. The other quantities are unchecked. No measured shift was compared for Sn. Measured with Sr alone, in other stacks: the most negative of five caps of unknown dose (Kirsch et al., Applied Physics Letters, 2008), whose shifts were 0.25 to 0.6 V in size (Sivasubramani et al., VLSI Symposium 2007).", "limits": "There is no silicon channel, gate metal or fixed charge, and the layer was put at the interface by hand. The potentials have no explicit long-range electrostatics. PET-MAD's energies favour large dipoles more than r²SCAN's do, so it probably exaggerates differences between layers. The slab's free faces can set its gap. The melt's height is fixed by an assumed volume for each oxide, which the added thickness mostly repeats.", "note": "This is one small glass. Its step scatters from glass to glass by 0.6 to 1.2 V, depending on the layer, so only the mean of many is a prediction. A state's shares are as the DFT code divides it among the atoms, and another division would give other shares.", "zero_of_the_shifts": "The blank only adds HfO₂ to HfO₂, which should shift nothing, yet its vacuum step lies 0.26 ± 0.05 V from that of the stack with no layer, for an unknown cause. So the zero of these shifts is unsure by about that much, and those from the blank were mostly more negative than the measured ones.", "threshold_shift_of_all_cells_V": {"mean": -0.288, "standard_error": 0.073, "cells": 123, "mean_from_the_stack_with_no_layer": -0.022}, "r2SCAN": {"vacuum_step_hafnia_less_silica_eV": -0.486, "slab_gap_eV": 2.688, "highest_filled_state_shares": {"Si": 0.0, "O": 0.95, "Hf": 0.04, "Sn": 0.01, "Sr": 0.0}, "lowest_empty_state_shares": {"Si": 0.04, "O": 0.61, "Hf": 0.03, "Sn": 0.31, "Sr": 0.01}, "threshold_shift_V": -1.656, "largest_force_left_eV_per_angstrom": 0.112, "dopants": {"Sn": {"effective_coordination_number": 5.01, "oxygen_bond_angstrom": 2.015, "share_of_its_oxygens_on_Si": 0.38, "share_of_its_oxygens_on_Hf": 0.46}, "Sr": {"effective_coordination_number": 5.19, "oxygen_bond_angstrom": 2.54, "share_of_its_oxygens_on_Si": 0.54, "share_of_its_oxygens_on_Hf": 0.31}}, "Si_O_Si_bridges": 41, "oxygens_on_one_Si": 14, "O_O_bonds": 0}, "structure_from_the_learned_potentials": {"cell_angstrom": [10.5, 10.5, 29.0], "elements": "Si Si O O O Si O Si Si O O Si O O Si O O O O O O Si O O Si Si Si Si O O O Si O O O O Si O Si O O O O O Si O O O Si O O Si O Si O O Si O O O Si O Si O O O O O Si O Si O Hf O Hf O O O O O O O O O Hf Hf Hf Hf O O O O O O O Hf Hf Hf O O O O O Hf Hf O O O O Hf O Hf O O O Hf O Hf Hf O Hf O O Hf O O O O Hf Hf Hf O Hf O O O O O Hf O Hf O O O Sn O Sn O O O Sr O O Sr O O O Sn O O Sn O O O Sn Sn", "tags": "1101001110111000010010110100001001100010000000110111110001011111001110111111111111212121212221121122212222212222121221221212122121211121211112221111111111111111111111", "positions_angstrom": [[10.086, 2.965, 12.164], [5.625, 7.471, 9.283], [6.332, 1.3, 5.013], [3.982, 4.549, 18.897], [5.314, 8.679, 8.22], [4.929, 1.329, 5.867], [4.469, 1.612, 11.806], [7.938, 2.808, 9.964], [2.767, 1.738, 15.252], [9.841, 3.925, 6.74], [6.377, 2.754, 10.368], [0.568, 0.076, 11.724], [3.47, 1.394, 18.232], [1.359, 10.039, 5.26], [8.41, 9.022, 7.207], [3.289, 8.158, 5.44], [5.456, 6.79, 6.236], [0.888, 3.536, 11.364], [3.045, 9.826, 7.453], [9.927, 9.384, 6.778], [4.369, 6.532, 9.813], [8.284, 3.799, 7.202], [2.859, 2.478, 9.916], [9.365, 9.051, 16.46], [10.483, 0.13, 5.905], [0.817, 7.981, 13.529], [7.74, 1.018, 5.787], [6.879, 6.454, 6.931], [4.402, 2.863, 5.947], [0.426, 1.409, 6.775], [2.426, 2.95, 16.358], [3.821, 6.833, 6.219], [3.861, 0.31, 5.176], [5.656, 9.572, 12.812], [8.41, 1.296, 9.513], [8.003, 7.577, 6.602], [0.567, 2.962, 7.166], [3.082, 6.84, 7.697], [1.592, 3.512, 9.924], [7.867, 2.301, 6.774], [8.279, 9.181, 8.799], [9.19, 0.723, 5.034], [6.716, 6.516, 8.55], [3.444, 5.372, 5.593], [4.472, 10.071, 8.226], [1.948, 3.514, 6.592], [0.601, 9.423, 12.848], [4.141, 0.081, 9.723], [2.856, 9.693, 5.822], [1.674, 5.435, 15.373], [10.235, 1.346, 12.261], [3.326, 5.724, 8.854], [5.99, 8.155, 10.675], [6.794, 8.86, 11.893], [8.104, 3.951, 8.794], [0.556, 2.949, 8.784], [3.469, 4.04, 6.542], [9.89, 3.649, 13.609], [7.447, 10.14, 6.569], [2.112, 0.405, 11.363], [5.534, 2.959, 11.751], [2.328, 0.008, 20.522], [10.213, 7.649, 16.347], [0.827, 8.111, 15.211], [3.98, 4.497, 8.047], [5.157, 0.792, 7.4], [2.086, 5.063, 9.649], [7.844, 9.919, 11.297], [3.365, 1.14, 10.679], [7.414, 4.981, 6.506], [8.719, 10.262, 9.959], [10.279, 10.075, 10.375], [7.689, 6.504, 19.768], [7.132, 7.807, 15.483], [6.07, 3.935, 18.633], [9.337, 5.286, 19.821], [2.412, 2.586, 20.336], [7.756, 2.78, 18.328], [8.081, 0.147, 17.962], [1.723, 2.272, 14.137], [6.102, 5.255, 20.176], [9.427, 2.575, 20.301], [2.419, 9.518, 23.978], [5.864, 7.755, 20.356], [2.417, 2.834, 22.453], [2.474, 3.268, 18.408], [5.916, 8.083, 22.458], [9.434, 9.226, 18.668], [4.167, 6.68, 21.972], [9.381, 0.049, 20.163], [9.418, 9.514, 23.983], [7.666, 9.202, 22.166], [2.416, 1.458, 23.925], [9.504, 7.82, 20.267], [4.625, 6.494, 15.017], [4.169, 0.169, 23.55], [4.098, 0.761, 20.028], [0.761, 3.763, 15.15], [2.417, 6.709, 23.928], [0.667, 9.202, 22.163], [0.67, 6.681, 21.972], [7.663, 8.108, 18.458], [0.667, 3.952, 22.16], [5.917, 2.835, 22.453], [7.668, 0.168, 23.551], [2.415, 4.267, 23.979], [7.666, 6.682, 21.972], [5.145, 6.946, 17.99], [4.166, 1.431, 21.969], [7.668, 5.418, 23.552], [0.67, 1.43, 21.967], [9.417, 2.834, 22.452], [7.457, 5.44, 17.977], [5.918, 4.263, 23.982], [6.091, 10.483, 19.862], [4.167, 5.418, 23.554], [7.668, 1.43, 21.968], [2.616, 9.931, 17.576], [0.668, 5.418, 23.55], [9.418, 6.705, 23.926], [0.73, 1.026, 19.982], [4.168, 3.952, 22.165], [2.445, 7.081, 20.107], [9.417, 8.084, 22.457], [0.123, 7.443, 17.914], [4.17, 9.204, 22.161], [9.417, 1.454, 23.921], [0.797, 10.045, 18.396], [2.418, 8.085, 22.456], [7.685, 1.285, 19.763], [0.668, 0.169, 23.549], [8.796, 3.296, 11.237], [4.323, 6.348, 19.81], [2.421, 0.272, 15.808], [5.917, 9.512, 23.987], [3.916, 9.4, 19.054], [9.418, 4.265, 23.98], [9.456, 6.372, 15.785], [9.667, 3.688, 18.519], [0.635, 2.268, 18.391], [0.579, 6.461, 19.73], [5.918, 1.452, 23.92], [7.668, 3.952, 22.163], [5.914, 6.704, 23.928], [7.43, 9.693, 16.218], [10.075, 7.035, 13.132], [6.135, 6.072, 16.313], [7.329, 7.554, 12.644], [4.329, 1.713, 14.805], [4.801, 4.324, 11.878], [4.755, 6.468, 12.582], [9.812, 3.556, 16.478], [2.785, 8.083, 16.982], [7.663, 3.106, 15.305], [6.485, 2.472, 13.008], [7.107, 5.325, 14.582], [1.062, 4.802, 18.668], [2.789, 7.01, 15.392], [5.87, 2.475, 20.17], [5.573, 9.726, 16.853], [5.772, 8.882, 18.633], [5.673, 4.118, 16.678], [7.276, 0.606, 14.856], [2.365, 7.452, 13.393], [5.64, 0.818, 13.706], [8.361, 6.761, 14.144]]}, "structure_after_r2SCAN": {"cell_angstrom": [10.5, 10.5, 29.0], "elements": "Si Si O O O Si O Si Si O O Si O O Si O O O O O O Si O O Si Si Si Si O O O Si O O O O Si O Si O O O O O Si O O O Si O O Si O Si O O Si O O O Si O Si O O O O O Si O Si O Hf O Hf O O O O O O O O O Hf Hf Hf Hf O O O O O O O Hf Hf Hf O O O O O Hf Hf O O O O Hf O Hf O O O Hf O Hf Hf O Hf O O Hf O O O O Hf Hf Hf O Hf O O O O O Hf O Hf O O O Sn O Sn O O O Sr O O Sr O O O Sn O O Sn O O O Sn Sn", "tags": "1101001110111000010010110100001001100010000000110111110001011111001110111111111111212121212221121122212222212222121221221212122121211121211112221111111111111111111111", "positions_angstrom": [[10.116, 2.93, 12.159], [5.63, 7.473, 9.287], [6.332, 1.3, 5.013], [4.056, 4.43, 18.888], [5.314, 8.679, 8.22], [4.929, 1.329, 5.867], [4.474, 1.597, 11.795], [7.968, 2.789, 9.957], [2.805, 1.661, 15.23], [9.841, 3.925, 6.74], [6.412, 2.689, 10.358], [0.586, 0.04, 11.714], [3.554, 1.28, 18.202], [1.359, 10.039, 5.26], [8.41, 9.022, 7.207], [3.289, 8.158, 5.44], [5.456, 6.79, 6.236], [0.919, 3.508, 11.365], [3.045, 9.826, 7.453], [9.927, 9.384, 6.778], [4.374, 6.53, 9.807], [8.284, 3.799, 7.202], [2.873, 2.468, 9.889], [9.429, 8.941, 16.424], [10.483, 0.13, 5.905], [0.854, 7.925, 13.492], [7.74, 1.018, 5.787], [6.879, 6.454, 6.931], [4.402, 2.863, 5.947], [0.426, 1.409, 6.775], [2.471, 2.865, 16.338], [3.821, 6.833, 6.219], [3.861, 0.31, 5.176], [5.678, 9.547, 12.803], [8.455, 1.286, 9.487], [8.003, 7.577, 6.602], [0.567, 2.962, 7.166], [3.082, 6.84, 7.697], [1.605, 3.498, 9.92], [7.867, 2.301, 6.774], [8.279, 9.181, 8.799], [9.19, 0.723, 5.034], [6.716, 6.516, 8.55], [3.444, 5.372, 5.593], [4.472, 10.071, 8.226], [1.948, 3.514, 6.592], [0.636, 9.378, 12.824], [4.148, 0.076, 9.718], [2.856, 9.693, 5.822], [1.746, 5.363, 15.339], [10.25, 1.31, 12.25], [3.326, 5.724, 8.858], [6.015, 8.127, 10.682], [6.828, 8.841, 11.894], [8.104, 3.951, 8.794], [0.556, 2.949, 8.784], [3.469, 4.04, 6.542], [9.937, 3.614, 13.603], [7.447, 10.14, 6.569], [2.118, 0.387, 11.333], [5.568, 2.904, 11.741], [2.415, -0.129, 20.484], [10.278, 7.541, 16.316], [0.875, 8.031, 15.17], [3.98, 4.497, 8.047], [5.157, 0.792, 7.4], [2.082, 5.054, 9.636], [7.849, 9.925, 11.288], [3.372, 1.138, 10.674], [7.414, 4.981, 6.506], [8.736, 10.256, 9.959], [10.292, 10.041, 10.365], [7.769, 6.379, 19.738], [7.192, 7.721, 15.474], [6.131, 3.814, 18.611], [9.412, 5.163, 19.792], [2.506, 2.442, 20.313], [7.834, 2.669, 18.312], [8.177, 0.049, 17.931], [1.772, 2.202, 14.109], [6.191, 5.121, 20.142], [9.506, 2.434, 20.28], [2.501, 9.35, 23.958], [5.939, 7.61, 20.33], [2.499, 2.666, 22.432], [2.551, 3.142, 18.401], [5.999, 7.915, 22.438], [9.517, 9.103, 18.643], [4.25, 6.512, 21.952], [9.452, -0.092, 20.141], [9.501, 9.346, 23.963], [7.749, 9.034, 22.145], [2.499, 1.29, 23.905], [9.587, 7.685, 20.232], [4.679, 6.412, 14.984], [4.252, 0.001, 23.53], [4.19, 0.631, 20.005], [0.822, 3.693, 15.144], [2.5, 6.54, 23.908], [0.75, 9.034, 22.142], [0.752, 6.513, 21.951], [7.733, 7.999, 18.435], [0.749, 3.784, 22.14], [6.0, 2.667, 22.432], [7.751, -0.0, 23.531], [2.497, 4.099, 23.959], [7.748, 6.514, 21.952], [5.205, 6.823, 17.966], [4.248, 1.263, 21.948], [7.75, 5.25, 23.531], [0.752, 1.262, 21.947], [9.5, 2.666, 22.432], [7.518, 5.337, 17.935], [6.001, 4.095, 23.962], [6.182, 10.344, 19.838], [4.249, 5.25, 23.533], [7.751, 1.262, 21.948], [2.694, 9.836, 17.548], [0.75, 5.25, 23.53], [9.5, 6.537, 23.905], [0.809, 0.879, 19.961], [4.25, 3.784, 22.144], [2.52, 6.967, 20.102], [9.5, 7.916, 22.436], [0.196, 7.319, 17.875], [4.253, 9.036, 22.141], [9.5, 1.286, 23.901], [0.874, 9.923, 18.364], [2.501, 7.916, 22.435], [7.764, 1.156, 19.741], [0.751, 0.001, 23.528], [8.832, 3.276, 11.224], [4.389, 6.22, 19.801], [2.459, 0.195, 15.78], [5.999, 9.344, 23.966], [3.993, 9.278, 19.017], [9.5, 4.097, 23.96], [9.527, 6.266, 15.735], [9.753, 3.56, 18.524], [0.721, 2.146, 18.384], [0.661, 6.335, 19.711], [6.001, 1.284, 23.9], [7.75, 3.784, 22.142], [5.997, 6.535, 23.907], [7.505, 9.599, 16.22], [10.101, 6.995, 13.088], [6.184, 5.975, 16.292], [7.383, 7.544, 12.64], [4.379, 1.649, 14.804], [4.877, 4.293, 11.844], [4.822, 6.429, 12.569], [9.894, 3.454, 16.475], [2.865, 8.005, 16.912], [7.74, 3.033, 15.351], [6.524, 2.406, 12.99], [7.162, 5.245, 14.539], [1.149, 4.681, 18.661], [2.845, 6.942, 15.329], [5.941, 2.337, 20.137], [5.651, 9.637, 16.84], [5.842, 8.751, 18.61], [5.74, 4.018, 16.643], [7.337, 0.508, 14.843], [2.404, 7.401, 13.34], [5.7, 0.77, 13.726], [8.404, 6.693, 14.128]]}, "run_times": ["melt and quench of 2 cells with the learned potential PET-MAD, 64 runs (166 atoms): 2,169 to 5,450 s each on 4 vCPUs (AMD EPYC, Intel Xeon).", "r²SCAN relaxation, 127 runs (166 atoms): 110 to 1,096 s each on 16 vCPUs (AMD EPYC, Intel Xeon).", "HSE06 single point, 4 runs (166 atoms): 696 to 1,161 s each on 16 vCPUs (Intel Xeon)."]}